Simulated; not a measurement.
{"formula": "RbVSbI6", "space_group": "P312", "property": "Mössbauer parameters", "of": {"nucleus": "121Sb"}, "method": {"name": "r²SCAN+rVV10", "program": "dft", "known_error": "In our tests its isomer shifts missed 16 measured ones by 0.5 mm/s on average, and its quadrupole couplings missed 83 measured ones of various elements, three of them Sb's, by 10% in the median."}, "notes": ["The parameters are for atoms at rest. Velocities are for the γ ray of 37.13 keV. They are calculated without the U, on the structure and in the magnetic order that r²SCAN+U+rVV10 gave. The coupling is eQVzz, for the ground level's tabulated quadrupole moment Q of −543 mb (Stone, IAEA, INDC(NDS)-0833, 2021).", "The hyperfine field rests on the calculated magnetic order, leaves out its orbital and dipolar parts, and isn't given as a value. At Sb in Pd₂MnSb it was 15% too large (Phys. Rev. C 13, OSTI 7362589).", "The isomer shift is against InSb, from the density at the nucleus by a straight line that is fitted to the measured shifts of 16 sites. In our tests that line put InSb itself at +0.47 mm/s, and not at zero. How well it ranks similar crystals hasn't been tested.", "Spin–orbit coupling is left out, which can move the gradients at and beside Sb and I. In our tests it moved some heavy elements' by next to nothing, and Bi's in Bi₂Se₃ by over half.", "The gradients are those of the magnetic state, whose order, uneven filling of the orbitals or slight distortion can give a site a gradient or an asymmetry that the structure's symmetry forbids.", "The remaining notes are on the crystal's structure and ground state.", "In our tests on five chlorides and bromides, the gap in r²SCAN with a U was up to 1.5 eV too narrow.", "With spin–orbit coupling a gap in r²SCAN+U+rVV10 is usually too narrow, so it needn't be nearer the real one than the gap without.", "r²SCAN+U+rVV10 can choose the wrong magnetic order, or give one to a crystal that really has none."], "caution": "The crystal's structure or ground state is in some doubt; see the notes after the results.", "values": {"sites": {"Sb": {"isomer_shift_mm_per_s": -8.51, "quadrupole_coupling_mm_per_s": -0.63, "Vzz_1e21_V_per_m2": 1.43, "asymmetry": 0.17, "Vzz_axis": "along c", "contact_hyperfine_field_T": null}}}, "structure": {"cell": {"a": 7.594, "c": 7.807}, "sites": [["Rb", "1a", 0, 0, 0], ["V", "1d", "1/3", "2/3", 0.5], ["Sb", "1f", "2/3", "1/3", 0.5], ["I", "6l", 0.0161, 0.3766, 0.7175]], "relaxed_in": "r²SCAN+U+rVV10 (U = 1 eV on V)", "starting_structure": "a calculated one from the Alexandria database"}, "ground_state": {"method": "r²SCAN+U+rVV10", "program": "dft", "energy_above_hull_meV_per_atom": 54, "magnetic_order": "antiferromagnetic"}, "notes_on_the_results": {"notes": ["At Sb the calculation gives a contact hyperfine field of size 1.3 T.", "By Löwdin's projections, Sb's valence shell holds 1.98 s and 2.40 p electrons, of which the p orbital along the axis of Vzz holds 0.79 electrons, and the two across it 0.80 each on average. These counts move charge from anions to cations, so they compare only between sites with like neighbours, and to about 0.03 electron. In our tests an imbalance of under 0.2 electron followed the gradient poorly. In a few test crystals an s electron was worth about −19 mm/s of shift, and a p electron +1.", "The remaining notes are on the crystal's structure and ground state.", "The spins lie 7.6 Å or more apart and hardly couple, so they would be paramagnetic at all but the lowest temperatures.", "The ground state's band edges weren't searched for again with spin–orbit coupling, so its gap with that may be too wide."]}, "run_times": {"this_property": ["r²SCAN+rVV10 single point, 2 runs (18 atoms, spin-polarised): 41 s (18 k-points) and 70 s (60 k-points) on 16 vCPUs (Intel Xeon).", "r²SCAN+rVV10 single point with electric field gradients (18 atoms, 60 k-points, spin-polarised): 2.2 min on 16 vCPUs (Intel Xeon).", "r²SCAN+rVV10 single point (18 atoms, 60 k-points, spin-polarised): 1.7 min on 16 vCPUs (Intel Xeon).", "Together these used 92 vCPU-minutes."]}}